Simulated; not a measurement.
{"formula": "Ta6Mo", "space_group": "C2/m", "property": "electric field gradients and quadrupole couplings", "method": {"name": "r²SCAN", "program": "dft", "known_error": "In our tests on 74 crystals, 83 quadrupole couplings of various elements lay typically 10% from the measured ones, and within 25% four times in five, though small ones can be far off."}, "notes": ["The gradients are for atoms at rest. Vzz is the tensor's principal value of largest size. A coupling is the size of eQVzz/h, for the isotope's tabulated quadrupole moment Q (Stone, IAEA, INDC(NDS)-0833, 2021). A site's number counts its element's sites in the structure's order.", "Spin–orbit coupling is left out, which can move the gradients at and beside Ta. In our tests it moved some heavy elements' by next to nothing, and Bi's in Bi₂Se₃ by over half."], "caution": "Some of these results are doubtful; see the notes after them.", "structure": {"cell": {"a": 10.389, "b": 3.258, "c": 7.384, "beta": 98.35}, "sites": [["Ta", "4i", 0.1429, 0, 0.4347], ["Ta", "4i", 0.2952, 0, 0.8605], ["Ta", "4i", 0.4283, 0, 0.2765], ["Mo", "2a", 0, 0, 0]], "relaxed_in": "r²SCAN", "starting_structure": "a calculated one from the Alexandria database"}, "values": {"sites": {"Ta1": {"Vzz_1e21_V_per_m2": 2.11, "asymmetry": 0.45, "isotope": "181Ta", "quadrupole_coupling_size_MHz": 162, "highest_NQR_line_MHz": 34.0}, "Ta2": {"Vzz_1e21_V_per_m2": -2.0, "asymmetry": 0.3, "isotope": "181Ta", "quadrupole_coupling_size_MHz": 154, "highest_NQR_line_MHz": 32.6}, "Ta3": {"Vzz_1e21_V_per_m2": -2.2, "asymmetry": 0.69, "isotope": "181Ta", "quadrupole_coupling_size_MHz": 169, "highest_NQR_line_MHz": 34.4}, "Mo": {"Vzz_1e21_V_per_m2": 1.55, "asymmetry": 0.46, "Vzz_axis": "along a", "isotope": "95Mo", "quadrupole_coupling_size_MHz": 0.827, "highest_NQR_line_MHz": 0.239}}}, "ground_state": {"method": "r²SCAN", "program": "dft", "energy_above_hull_meV_per_atom": 8, "magnetic_order": "none"}, "notes_on_the_results": {"notes": ["At Mo, a coarser mesh of k-points changes the gradient by 5%.", "By Löwdin's projections, Mo's d orbitals hold 5.46 electrons, and dxy + dx²−y² − (dxz + dyz)/2 − dz² is −0.01, with z along the axis of Vzz. These counts move charge from anions to cations, so they compare only between sites with like neighbours, and to about 0.03 electron. A positive imbalance makes Vzz more positive, but uneven p orbitals, which aren't counted, often outweigh it.", "At Ta1, Ta2 and Ta3, a coarser mesh of k-points may change the gradient by up to a quarter, or by 0.04 × 10²¹ V/m² where it is small."]}, "run_times": {"this_property": ["r²SCAN single point with electric field gradients, 2 runs (7 atoms): 10 s (1,620 k-points) and 32 s (3,750 k-points) on 16 vCPUs (AMD EPYC).", "r²SCAN single point (7 atoms, 750 k-points): 9 s on 16 vCPUs (AMD EPYC).", "Together these used 14 vCPU-minutes."]}}